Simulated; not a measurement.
{"formula": "Au4GeBi", "space_group": "F-43m", "property": "orbital make-up of the electronic states", "method": {"name": "r²SCAN, with Löwdin's projections of the states", "program": "our DFT code", "known_error": "In our tests on 61 crystals, our DFT code and VASP agreed within 0.05 eV on a centre and 1 point on a share nine times in ten, but another choice of orbitals often changes a share by 10 to 60% of itself, and typically moves a centre by 0.1 eV, or by 0.3 for an early metal's d and 0.7 for a metal's p."}, "notes": ["Our DFT code projects the states on free atoms' orbitals, made orthogonal by Löwdin's method, and our own script averages over energy, so counts and shares are approximate.", "A shell's centre is the mean energy of the middle 80% of its filled states, over all its element's atoms, and its marks are the means around their 10% and 90% points. Its count includes its share of the bonds, so a formally empty shell has one too.", "Energies are from the Fermi level, and states are counted down to −12 eV, or −17 for Ge 4s, Ge 4p, Bi 6s and Bi 6p. A shell may have gaps between its marks, so its centre is a mean and needn't be a level. Weight in a distant band can pull a mark far out, and the centre too.", "Densities of states are of both spins, and are converged to about 5%, except beside narrow peaks and in dips. Those at the Fermi level are averaged over about 0.1 eV, so beside a steep edge they take in its tail.", "The rest of the states lies in shells that aren't named, such as most elements' outer s, or in no orbital, as between the atoms. Most metals' empty p shells aren't projected on, so their neighbours' counts and shares take in part of that weight.", "These states are calculated without spin–orbit coupling, which would split Au 5d and Bi 6p."], "values": {"filled_shells": {"Au 5d": {"electrons_per_atom": 9.7, "centre_eV": -4.21, "lower_mark_eV": -6.0, "upper_mark_eV": -2.4}, "Ge 4s": {"electrons_per_atom": 1.9, "centre_eV": -7.58, "lower_mark_eV": -9.3, "upper_mark_eV": -2.7}, "Ge 4p": {"electrons_per_atom": 2.4, "centre_eV": -2.99, "lower_mark_eV": -6.9, "upper_mark_eV": -0.5}, "Bi 6s": {"electrons_per_atom": 2.0, "centre_eV": -10.8, "lower_mark_eV": -11.9, "upper_mark_eV": -4.3}, "Bi 6p": {"electrons_per_atom": 3.1, "centre_eV": -3.23, "lower_mark_eV": -7.2, "upper_mark_eV": -0.6}}, "states_at_the_fermi_level_per_eV_per_atom": 0.39, "mean_states_per_eV_per_atom_in_ranges_from_the_fermi_level": {"−1.5 to 0 eV": 0.57, "−0.3 to 0 eV": 0.43, "0 to 0.3 eV": 0.37, "0 to 1.5 eV": 0.3}, "shares_at_the_fermi_level_percent": {"Ge 4p": 27, "Bi 6p": 26, "Au 5d": 13, "Ge 4s": 2, "Bi 6s": 2, "the rest": 29}, "states_at_the_fermi_level_per_eV_per_atom_of_its_element": {"Au 5d": 0.078, "Ge 4s": 0.052, "Ge 4p": 0.64, "Bi 6s": 0.036, "Bi 6p": 0.62}}, "structure": {"cell": {"a": 7.905}, "sites": [["Au", "16e", 0.6252, 0.6252, 0.6252], ["Ge", "4a", 0, 0, 0], ["Bi", "4c", 0.25, 0.25, 0.25]], "relaxed_in": "r²SCAN", "starting_structure": "a calculated one from the Alexandria database"}, "ground_state": {"method": "r²SCAN", "program": "our DFT code", "energy_above_hull_meV_per_atom": 171, "magnetic_order": "none"}, "notes_on_the_results": {"notes": ["Within 1.5 eV of the Fermi level the density of states, per eV and atom and averaged over about 0.1 eV, is highest (1.64) at −1.15 eV. It stays above half of that from −1.28 to −0.98 eV. Within 1.5 eV of the Fermi level it is lowest (0.16) at −0.50 eV."]}, "run_times": {"this_property": ["Our DFT code, r²SCAN single point with density of states (6 atoms, 8×8×8 k-mesh, 15×15×15 k-mesh for the density of states): 91 s on 4 vCPUs (Intel Xeon)."]}}